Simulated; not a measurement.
{"kind": "a ferroelectric domain wall in a random alloy", "material": "Al₀.₄₁₇Ga₀.₅₈₃N", "phase": "wurtzite (P6₃mc), whose non-polar parent has flat hexagonal layers. That phase is assumed, and needn't be the stable one, nor switch in practice", "condition": "on its own relaxed lattice", "wall": "180° wall on (21-30), an IDB* with a kink every 2½ cells, whose step moves those kinks", "method": "Plane-wave PAW DFT at 0 K, with no applied field and no zero-point energy, in the DFT code, whose builds are named with the runs below. The main method is r²SCAN+rVV10, on whose forces the structures were relaxed. The periodic cell has 216 sites and two walls, and is 28 Å long. It holds one random arrangement (number 3), with the guests spread evenly over the planes, and its lattice is the single domain's, relaxed in the host's shape. The wall's energy is the mean of four walls, from two cells in which the domains have changed places, so that the alloy's local preference for either domain cancels. One wall was then put at four places, 1.0 Å apart, which climbing elastic bands join. The learned potential PET-MAD proposed starts and steps. It relaxed 6 shaken copies of each single domain, 11 of each place of the wall and several starting paths for each band, and DFT tried the lowest. A copy of a single domain in which a row had reversed wasn't counted, though in a rich alloy one can be lower. The values in r²SCAN, PBEsol, LDA and HSE06 are single points on the main method's structures, stretched as each one's lattice of the pure host is, which tend to agree better than separate relaxations would. In a rich alloy the pure host's stretch leaves the other methods under stress. The DFT code's energies are on a shifted 2×2×1 k-mesh, at a cutoff of 540 eV (510 in HSE06). Its search for lower electronic states was on for each of those points, which were closed shells, without spin. Each step reverses only two columns, so its barrier goes by the few cations in those, and no mean is given.", "numerical_checks": "One arrangement in a small cell is only a sample. Along one series of AlScN the wall's energy strayed from a smooth trend by up to about 20%. Barriers hold only for the cell that is named, since in AlN eight lone defects' effects on one changed by 100% of their mean size, on average, in a cell of twice the area.", "series": ["The 180° wall on (21-30), an IDB* with a kink every 2½ cells, whose step moves those kinks, in AlN alloyed with Ga, in arrangement 3, changing the share of its Al that is replaced", "The 180° wall on (21-30), an IDB* with a kink every 2½ cells, whose step moves those kinks, in AlN with about 58% of its Al replaced, in arrangement 3, changing the guests"], "lab_check": "No measured barrier or binding energy was found, nor any directly measured wall energy, so those are unchecked. The main method met five of six marks on walls' structure and gap, which were set beforehand. At GaN's (10-10) wall one domain's Ga layers lie 7.5 pm along c from the other's N layers, against a measured 8 ± 1 (7% less), and the wall expands by 4.7 pm, against 0 ± 4, which is the miss (1.7% of the planes' spacing; Labat et al., doi:10.1021/acsnano.5b03857). That plane is lower than (11-20), as is seen. The gap there is unchanged within 0.4%, where luminescence suggests a fall of 0.55% (arXiv:1607.04036). That met its mark only barely, so small changes of a gap shouldn't be trusted. In GaN with 31% Sc, the steps between facing columns are 2% larger for the metals, and 15% smaller for N, than those imaged in a film that its authors modelled at that share (arXiv:2312.08645).", "wall_energy_mJ_per_m2": {"r²SCAN+rVV10": 355, "r²SCAN": 338, "PBEsol": 337, "LDA": 360, "HSE06": 334}, "agreement": "The methods agree on the sign of the wall's energy, and span 7% of the largest value.", "frame": "The wall lies in the xy plane, with the domain A above it and B below, and a step moves it upwards, so that B grows. From the non-polar parent, A's cations are shifted against its anions towards +x, and B's towards −x, and at a 90° wall both towards +z as well. A row is a line of atoms along x.", "steps": [{"band": 1, "cations_in_the_rows_that_reverse": {"Al": 2, "Ga": 2}, "barrier_upwards_and_downwards_eV": {"r²SCAN+rVV10": [1.134, 1.191], "r²SCAN": [1.137, 1.191], "PBEsol": [1.052, 1.108], "LDA": [1.095, 1.137], "HSE06": [1.135, 1.18]}}, {"band": 2, "cations_in_the_rows_that_reverse": {"Al": 2, "Ga": 2}, "barrier_upwards_and_downwards_eV": {"r²SCAN+rVV10": [1.372, 1.328], "r²SCAN": [1.375, 1.332], "PBEsol": [1.266, 1.226], "LDA": [1.3, 1.267], "HSE06": [1.363, 1.321]}}, {"band": 3, "cations_in_the_rows_that_reverse": {"Ga": 3, "Al": 1}, "barrier_upwards_and_downwards_eV": {"r²SCAN+rVV10": [1.048, 1.09], "r²SCAN": [1.051, 1.093], "PBEsol": [0.98, 1.017], "LDA": [1.025, 1.055], "HSE06": [1.053, 1.094]}}], "in_r²SCAN+rVV10": {"lattice_Å": {"a": 3.145, "c": 5.099}, "shift_between_the_domains_as_a_share_of_the_pure_host's": 1.056, "wall's_area_in_the_cell_Å2": 84.8, "pure_host's_wall_energy_mJ_per_m2": 292, "bonds_and_charges": {"about": "An ion's neighbours are the counter-ions within 1.27 times the mean of its three shortest bonds.", "in_a_single_domain": {"Ga": {"ions_by_number_of_neighbours": {"4": 63}, "shortest_mean_longest_bond_Å": [1.928, 1.943, 1.964], "least_and_most_Bader_charge": [1.66, 1.67]}, "N": {"least_and_most_Bader_charge": [-2.49, -1.67]}, "Al": {"ions_by_number_of_neighbours": {"4": 45}, "shortest_mean_longest_bond_Å": [1.878, 1.892, 1.911], "least_and_most_Bader_charge": [2.5, 2.5]}}, "within_2.9_Å_of_the_walls": {"Ga": {"ions_by_number_of_neighbours": {"4": 28}, "shortest_mean_longest_bond_Å": [1.898, 1.937, 1.996], "least_and_most_Bader_charge": [1.65, 1.69]}, "N": {"least_and_most_Bader_charge": [-2.31, -1.68]}, "Al": {"ions_by_number_of_neighbours": {"4": 20}, "shortest_mean_longest_bond_Å": [1.85, 1.885, 1.923], "least_and_most_Bader_charge": [2.5, 2.5]}}}}, "gap_on_the_k-mesh,_which_misses_Γ,_in_a_single_domain_and_with_the_walls_eV": {"r²SCAN+rVV10": [4.18, 4.15], "HSE06": [5.05, 5.01]}, "structure_in_r²SCAN+rVV10": {"about": "The atoms within 2.9 Å of the plane where the domains were joined, in Å.", "cell": [[10.199, 0.0, 0.0], [0.0, 8.32, 0.0], [0.006, 2.971, 27.883]], "atoms": ["Ga -0.443 2.389 -2.765", "N 2.708 2.426 -2.766", "Ga 4.656 2.381 -2.768", "N 7.812 2.421 -2.768", "Al 2.088 4.164 -2.416", "N 0.199 4.197 -2.415", "Al 7.231 4.173 -2.422", "N 5.350 4.157 -2.436", "Al -0.442 7.719 -1.737", "N 2.720 7.709 -1.783", "Ga 4.655 7.733 -1.732", "N 7.869 7.699 -1.717", "Ga 2.108 1.173 -1.441", "N 0.118 1.151 -1.400", "Ga 7.235 1.170 -1.429", "N 5.245 1.199 -1.377", "Al -0.439 4.788 -0.741", "N 2.730 4.738 -0.762", "Ga 4.708 4.766 -0.728", "N 7.847 4.803 -0.768", "Ga 2.122 6.505 -0.403", "N 0.144 6.524 -0.417", "Al 7.242 6.526 -0.389", "N 5.333 6.532 -0.395", "Al 0.241 1.798 0.372", "N 2.144 1.771 0.397", "Al 5.381 1.798 0.402", "N 7.284 1.766 0.418", "Ga 2.807 3.519 0.741", "N -0.314 3.547 0.677", "Ga 7.894 3.546 0.722", "N 4.788 3.518 0.765", "Ga 0.234 7.159 1.417", "N 2.229 7.104 1.440", "Ga 5.369 7.145 1.448", "N 7.356 7.166 1.381", "Ga 2.837 0.581 1.728", "N -0.394 0.638 1.705", "Al 7.918 0.593 1.724", "N 4.775 0.635 1.746", "Ga 0.292 4.156 2.407", "N 2.242 4.174 2.466", "Al 5.349 4.151 2.436", "N 7.237 4.170 2.422", "Al 2.842 5.933 2.756", "N -0.360 5.935 2.765", "Ga 7.907 5.948 2.762", "N 4.738 5.908 2.800"]}, "run_times": ["r²SCAN+rVV10 relaxation of the unit cell, with starts or steps proposed by the learned potential PET-MAD, and its Berry phases (4 atoms): 26 s on 8 vCPUs (AMD EPYC).", "r²SCAN+rVV10 relaxations and elastic bands of a clean wall in the DFT code, with starts or steps proposed by the learned potential PET-MAD (108 atoms): 710 s on 8 vCPUs (AMD EPYC).", "r²SCAN+rVV10 single points, with a search for lower electronic states (108 atoms): 142 s on 8 vCPUs (AMD EPYC).", "r²SCAN+rVV10 relaxations of the alloy's two single domains, in the DFT code, with starts or steps proposed by the learned potential PET-MAD (216 atoms): 470 s on 16 vCPUs (Intel Xeon).", "r²SCAN+rVV10 relaxations of the alloy with the wall at one place, in the DFT code, with starts or steps proposed by the learned potential PET-MAD, 5 runs (216 atoms): 277 to 391 s each on 16 vCPUs (AMD EPYC, Intel Xeon).", "r²SCAN+rVV10 elastic bands of one step of the wall, in the DFT code, with starts or steps proposed by the learned potential PET-MAD, 3 runs (216 atoms): 1,077 to 1,478 s each on 16 vCPUs (AMD EPYC, Intel Xeon).", "r²SCAN+rVV10 single points, with a search for lower electronic states (216 atoms): 520 s on 16 vCPUs (AMD EPYC).", "r²SCAN relaxation of the unit cell, with starts or steps proposed by the learned potential PET-MAD, and its Berry phases (4 atoms): 22 s on 8 vCPUs (AMD EPYC).", "r²SCAN single points, with a search for lower electronic states (216 atoms): 864 s on 16 vCPUs (Intel Xeon).", "PBEsol relaxation of the unit cell, with starts or steps proposed by the learned potential PET-MAD, and its Berry phases (4 atoms): 20 s on 8 vCPUs (AMD EPYC).", "PBEsol single points, with a search for lower electronic states (216 atoms): 344 s on 16 vCPUs (AMD EPYC).", "LDA relaxation of the unit cell, with starts or steps proposed by the learned potential PET-MAD, and its Berry phases (4 atoms): 17 s on 8 vCPUs (AMD EPYC).", "LDA single points, with a search for lower electronic states (216 atoms): 298 s on 16 vCPUs (AMD EPYC).", "HSE06 relaxation of the unit cell, with starts or steps proposed by the learned potential PET-MAD (4 atoms): 19 s on 8 vCPUs (AMD EPYC).", "HSE06 single points, with a search for lower electronic states (216 atoms): 8,501 s on 16 vCPUs (AMD EPYC)."]}